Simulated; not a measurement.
{"formula": "Nb3V3Pt2", "space_group": "R32", "property": "plasma frequency and Fermi velocity", "method": {"name": "r²SCAN", "program": "The DFT code and BoltzTraP2 26.3.1", "known_error": "In our tests on 28 metals, its plasma frequencies missed the measured ones by 13% in the median and were mostly too high, most of all in the magnets Fe and FeSn, at 1.7 and 2.6 times the measured."}, "notes": ["BoltzTraP2 interpolated the bands from 1117 irreducible k-points. The sums over the Fermi surface are at 300 K, without spin–orbit coupling, averaged over magnetic domains. The plasma frequency is Drude's, unscreened. All electrons are taken to have one mean free path λ, which isn't calculated. Correlations that make electrons heavier are left out.", "These are the figures of the magnetic order that is given, and can change much with that order.", "The remaining notes are on the crystal's structure and ground state.", "A non-collinear magnetic order, of which none was calculated, may be lower.", "r²SCAN can give a metal moments that are too large, or that the real one lacks, and can choose the wrong order."], "values": {"plasma_frequency_eV": 2.58, "rms_fermi_velocity_1e5_m_per_s": 2.12, "resistivity_times_mean_free_path_1e-16_ohm_m2": 17.5, "lowest_plasma_frequency_eV": 2.5, "highest_plasma_frequency_eV": 2.61, "resistivity_times_mean_free_path_along_best_axis_1e-16_ohm_m2": 16.9, "resistivity_times_mean_free_path_along_worst_axis_1e-16_ohm_m2": 18.8, "spin_polarisation_of_current_percent": -3}, "structure": {"cell": {"a": 7.058, "c": 8.715}, "sites": [["Nb", "9d", 0.2569, 0, 0], ["V", "9e", 0.7583, 0, 0.5], ["Pt", "6c", 0, 0, 0.2488]], "relaxed_in": "r²SCAN", "starting_structure": "a calculated one from the Open Quantum Materials Database"}, "ground_state": {"method": "r²SCAN", "program": "dft", "energy_above_hull_meV_per_atom": 29, "magnetic_order": "ferrimagnetic"}, "notes_on_the_results": {"notes": ["The plasma frequency is 2.61 eV in the ab plane and 2.50 along c, with a root mean square of 2.58.", "The resistivity times λ is 16.9 × 10⁻¹⁶ Ω m² in the ab plane and 18.8 along c, with a harmonic mean of 17.5.", "The mean plasma frequency is 1.80 eV for the majority spin and 1.85 eV for the minority spin, which add in squares. In these sums the two spins have 0.58 and 0.30 states per eV and atom, with root-mean-square velocities of 1.82 and 2.59 × 10⁵ m/s. With one relaxation time, the current's spin polarisation is 3%, in favour of the minority spin."]}, "run_times": {"this_property": ["r²SCAN single point with band energies, 6 runs (8 atoms, 700 k-points, spin-polarised): from 26 s (bands at 171 k-points) to 61 s (bands at 320 k-points) on 16 vCPUs (AMD EPYC), summing to 4.3 min.", "BoltzTraP2, band interpolation and Boltzmann transport, 3 runs (8 atoms): from 5 s (13 bands, 171 irreducible k-points) to 11 s (13 bands, 1,117 irreducible k-points) on 4 vCPUs (AMD EPYC), summing to 21 s.", "Together these used 70 vCPU-minutes."]}}